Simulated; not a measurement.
{"formula": "Ti3CuN", "space_group": "Pm-3m", "property": "relaxed structure and formation energy", "method": {"name": "r²SCAN", "program": "dft", "known_error": "On compounds other than oxides and halides in our tests, it missed measured formation enthalpies by 0.06 eV per atom and volumes by 1.6% on average. Its competing phases and elements may have used any of our builds. Put on one zero, their energies agreed within 0.13 meV per atom in nine of ten, but about one magnetic run in fifty ended in another state."}, "notes": ["A learned potential took the relaxation's first steps, and DFT finished it. No distortion of lower symmetry was looked for, except any that an order of spins or orbitals brings, so the crystal may be unstable against one.", "The hull is built from a list of measured and predicted phases of these elements, in the same method. Most of those were relaxed by a learned potential and then loosely by DFT, which in a few left the potential's cell as it was.", "In our tests the cohesive energies of 22 transition metals missed by 0.4 eV per atom on average, and a compound carries its elements' errors in proportion.", "The states at the Fermi level are averaged over about 0.1 eV.", "The formation energy is relative to ω-Ti (lower in r²SCAN than its usual form), fcc Cu and N₂ molecules."], "structure": {"cell": {"a": 4.059}, "sites": [["Ti", "3c", 0, 0.5, 0.5], ["Cu", "1a", 0, 0, 0], ["N", "1b", 0.5, 0.5, 0.5]], "relaxed_in": "r²SCAN", "before_relaxation": {"source": "a calculated one from the Alexandria database", "space_group": "Pm-3m", "cell": {"a": 4.082}, "sites": [["Ti", "3c", 0, 0.5, 0.5], ["Cu", "1a", 0, 0, 0], ["N", "1b", 0.5, 0.5, 0.5]]}}, "values": {"formation_energy_eV_per_atom": -0.894, "energy_above_hull_meV_per_atom": 47, "cohesive_energy_eV_per_atom": 5.44, "band_gap_eV": 0.0, "states_at_fermi_level_per_eV_per_atom": 0.6, "unenhanced_sommerfeld_coefficient_mJ_per_K2_per_mol_of_atoms": 1.4, "density_g_per_cm3": 5.49, "volume_Å3_per_atom": 13.37, "magnetic_order": "none", "dimensions_of_bonding": 3, "is_polar": false, "nearest_neighbours_Å": {"Ti–N": 2.03, "Ti–Cu": 2.87}, "neighbours": {"Ti": "2 N at 2.03 Å (180° apart), 8 Ti at 2.87 Å and 4 Cu at 2.87 Å", "Cu": "12 Ti at 2.87 Å [cuboctahedron]", "N": "6 Ti at 2.03 Å [NTi₆ octahedron]"}, "lowest_mixture_of_other_formulas": [{"formula": "Ti2N", "space_group": "P4_2/mnm", "share_of_atoms": 0.6, "formation_energy_eV_per_atom": -1.458, "structure_is_from": "the Materials Project"}, {"formula": "TiCu", "space_group": "P4/nmm", "share_of_atoms": 0.4, "formation_energy_eV_per_atom": -0.143, "structure_is_from": "the Materials Project"}], "energy_above_that_mixture_meV_per_atom": 38}, "notes_on_the_results": {"notes": ["The crystal lies 47 meV per atom above another structure of this formula, one from Alexandria in space group Cmcm. That structure has a formation energy of −0.941 eV per atom and 13.0 Å³ per atom, and is listed with 10 atoms in its primitive cell. On its own mesh of k-points, that structure's gap is zero in r²SCAN.", "Weak moments appear on a coarse mesh of k-points, but not on the finest."]}, "run_times": {"relaxation_and_ground_state": ["The learned potential PET-MAD, first guess at the structure, which DFT may not use (5 atoms): 16 s on 4 vCPUs (AMD EPYC).", "r²SCAN single point, 13 runs: from 3 s (5 atoms, 500 k-points, light settings) to 21 s (10 atoms, 216 k-points, spin-polarised, light settings) on 4 vCPUs (Intel Xeon), summing to 1.8 min.", "r²SCAN relaxation (5 atoms, 9×9×9 k-mesh, spin-polarised, 4 steps): 12 s on 4 vCPUs (Intel Xeon).", "r²SCAN single point with band energies (5 atoms, 686 k-points, bands at 140 k-points): 6 s on 4 vCPUs (Intel Xeon).", "Together these used 9.6 vCPU-minutes."]}}